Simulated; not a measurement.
{"formula": "Al2O3", "space_group": "R-3c", "property": "point defect", "of": {"defect": "Ru on Al's site"}, "method": {"name": "r²SCAN supercell at one k-point, searched from several starting structures in PBEsol, relaxed in VASP, given its energies by single points in our DFT code, corrected for its size, and set against HSE06's band edges", "program": "VASP 6.6.1 for the supercells' structures, with our DFT code for their energies, our DFT code for the band edges and the permittivity, and pydefect 0.10.1 for the correction", "known_error": "Twenty-nine levels of Ti to Cu, nearly all in tetrahedral semiconductors, were 0.2 eV from measured ones on average, but both in gaps of over 3.5 eV were 0.8 too high; formation energies were 0.5 eV off for Schottky and Frenkel pairs, nearly all in halides, and a like calculation of neutral oxygen vacancies was 0.8 eV off; those tests had no 4d or 5d guest. All those tests but the oxygen vacancies' had VASP's energies for the supercells, and not our DFT code's. The cells weren't relaxed again in our DFT code, which would usually change the energies only slightly. A capture's relaxation and emission peak are more sensitive to that."}, "notes": ["Charges from +3 to −3 were calculated, in a supercell of 80 atoms whose images lie 9.5 Å apart. There, at one mean-value k-point, away from Γ, VASP relaxed 41 defect structures with PBEsol, and then, with r²SCAN, the best at each charge that the defect held. A relaxation stops, often at its first step in the second functional, once it is predicted to gain under 4 meV more in the first or 8 meV in the second, and that gain is counted. One that runs out of steps may have up to 50 meV left. The size correction (after Kumagai and Oba) uses a static permittivity of 9.3 to 11.3 by axis.", "The remaining notes are on the crystal's structure and ground state.", "The gap in r²SCAN is typically 20 to 30% too narrow, by our tests."], "caution": "Some of these results are doubtful; see the notes after them.", "structure": {"cell": {"a": 4.759, "c": 12.995}, "sites": [["Al", "12c", 0, 0, 0.1481], ["O", "18e", 0.3064, 0, 0.25]], "relaxed_in": "r²SCAN", "starting_structure": "a measured one from the Crystallography Open Database"}, "values": {"host_band_gap_eV": 8.09, "stable_charges": [2, 1, 0, -1, -3], "further_charges_may_be_stable": true, "transition_levels": [{"charges": "+2/+1", "above_valence_band_eV": 1.84, "below_conduction_band_eV": 6.25}, {"charges": "+1/0", "above_valence_band_eV": 3.06, "below_conduction_band_eV": 5.03}, {"charges": "0/-1", "above_valence_band_eV": 4.62, "below_conduction_band_eV": 3.47}, {"charges": "-1/-3", "above_valence_band_eV": 8.07, "below_conduction_band_eV": 0.02}], "formation_energy_with_fermi_level_at_valence_band_top_eV": {"+2": -3.36, "+1": -1.52, "0": 1.55, "-1": 6.17, "-2": 14.27, "-3": 22.31}, "formation_energy_with_fermi_level_in_mid_gap_eV": 1.55, "growth_for_these_energies": {"favours_the_defect": "most", "chemical_potentials_from_elements_at_0_K_eV": {"Ru": 0.0, "Al": -5.58}, "in_equilibrium_with": ["elemental Ru", "solid RuO₂ from the Materials Project"]}, "unpaired_electrons": {"+2": 3, "+1": 2, "0": 1, "-1": 0, "-3": 0}, "capture_of_a_carrier": {"charge_before": -1, "captures": "hole", "zero_phonon_line_eV": 4.62, "relaxation_energy_eV": 1.17, "mean_phonon_energy_meV": 85, "huang_rhys_factor": 13.9, "classical_barrier_to_nonradiative_capture_eV": 2.53, "emission_peak_if_radiative_eV": 3.45, "emission_width_at_300_K_eV": 0.77}}, "ground_state": {"method": "r²SCAN", "program": "our DFT code", "energy_above_hull_meV_per_atom": 0, "magnetic_order": "none"}, "notes_on_the_results": {"notes": ["Aligned by the mean electrostatic potential, HSE06's valence-band top lies 0.89 eV below r²SCAN's, and its conduction-band bottom 0.05 eV above r²SCAN's, whose gap is 7.16 eV with the supercell's settings. Unless it is said below, a deep level stays put while those edges move, so its depth changes by that edge's shift.", "The formation energies and levels are from single points in our DFT code with r²SCAN, at the same k-point, on the structures that VASP relaxed: the perfect cell's and the defect's at charges of +3, +2, +1, 0, −1, −2 and −3. The elements' energies are our DFT code's too, as the chemical potentials are. The structures, the spins, the orbitals that decide which states count and the relaxation that follows a capture are VASP's. So are r²SCAN's own gap and band edges above, and the energy by which the perfect crystal traps a carrier, which therefore compares only roughly with the energies here.", "With r²SCAN, VASP also ran the states that are stable or nearly so in a larger supercell, of 190 atoms whose images lie 12.7 Å apart, but at a charge of +3, a carrier that was held in the first cell didn't stay localised there. So they all keep the first cell's energies, of which that state's is less sure than usual.", "The level (−1/−3) takes more than one electron at once, but there the charge −2 lies 0.03 eV higher, so near that a negative U isn't shown.", "At a charge of −1, it has 6 O at 2.08 Å, where Al had 6 O at 1.86 to 1.97 Å. At a charge of 0, with one unpaired electron and 89% of the atoms' spin on one Ru, it has 6 O at 2.01 to 2.06 Å, where Al had 6 O at 1.86 to 1.97 Å. At a charge of +1, with two unpaired electrons and 82% of the atoms' spin on one Ru, it has 6 O at 1.94 to 2.03 Å, where Al had 6 O at 1.86 to 1.97 Å. At a charge of −3, it has 5 O at 2.06 to 2.31 Å and 1 Al at 2.46 Å, where Al had 6 O at 1.86 to 1.97 Å and 1 Al at 2.65 Å (of which 1 O is now 2.79 Å away), and lies 0.3 Å off the site, and one O atom has moved 1.2 Å away from the defect's site. At a charge of +2, with three unpaired electrons and 74% of the atoms' spin on one Ru, it has 6 O at 1.90 to 1.99 Å, where Al had 6 O at 1.86 to 1.97 Å.", "At a charge of −1 the defect can capture a hole from the valence-band top, which frees 4.62 eV. The atoms then move, by 1.0 amu^½ Å in mass-weighted distance, and give 1.17 eV to phonons, so the emission peaks at 3.45 eV. Of that relaxation, 0.51 eV is the correction for the cell's size, mostly for the ions' polarisation beyond it. The motion and its forces are only those within the cell. By the forces that set off that motion, the phonons' mean energy is 85 meV, and so the Huang–Rhys factor is 14. That makes the band 0.74 eV wide at half its height in the cold, and 0.77 eV at 300 K. The two states' parabolas cross 2.5 eV up, which is the classical barrier to capture without light. Any error in HSE06's gap passes into these energies. Stiff modes rule the phonons' mean energy, so the Huang–Rhys factor is a lower bound. This isn't the light of a transition within Ru's own d or f shells, which wasn't calculated. The hole is taken from its band's edge, though by this method it first traps itself in this crystal, by 0.81 eV, which would lower the zero-phonon line by as much. In our tests in GaN, this method's emission peaks were 0.15 to 0.9 eV too low.", "Where Ru has a partly filled d or f shell, its levels are less sure, since r²SCAN misplaces such a shell. That near the conduction-band bottom, and at so high a charge, (−1/−3) may not lie in the gap at all, given the error of the correction for the cell's size.", "This method gives each carrier all of its band edge's move from r²SCAN to HSE06, or none of it, though a carrier may really take a part. Carriers that several atoms near the defect share are given none, which may leave the calculated state too low at a charge of +3 and +2. So the energy at a charge of +3 turns on that, and isn't settled.", "These numbers aren't settled, and are only for information. With the Fermi level at the valence-band top, the formation energy came out at −3.31 eV at a charge of +3.", "O₂ is taken as no richer than at 1000 K and 1 bar, and all else is at 0 K. With the Fermi level less than 1.68 eV above the valence-band top, or less than 1.92 eV below the conduction-band bottom, its energy is below zero, so it would form until it had pushed the Fermi level back.", "The level (−1/−3) lies inside r²SCAN's own conduction band, and would leave the gap if it moved with that edge to HSE06's. Each charge's spin was chosen at a k-point that splits degenerate levels, and in PBEsol unless another came close there, so a higher one may be the true one. Only the nearest neighbours are listed, so longer bonds may be left out. HSE06 often makes so wide a gap too narrow, by a few tenths of an eV or, in the widest, by over 2 eV, so levels may lie further from one edge or both than is given, and one just inside the true gap may be missed. The edges' error also passes into the formation energies of charged states, and of those with a shallow or localised carrier."]}, "run_times": {"this_property": ["Our DFT code, r²SCAN single point, 9 runs: from 6 s (10 atoms, 100 k-points) to 86 s (80 atoms, 1 k-point, spin-polarised, charged cell) on 4 vCPUs (Intel Xeon), summing to 8.0 min.", "Our DFT code, HSE06 single point with band energies (10 atoms, 4×4×4 k-mesh, bands at 1 k-point): 9 s on 16 vCPUs (AMD EPYC).", "Our DFT code, r²SCAN single point with band energies (10 atoms, 6×6×6 k-mesh, bands at 4 k-points): 5 s on 4 vCPUs (Intel Xeon).", "Our DFT code, r²SCAN DFPT Γ-point phonons, permittivity and Born charges with their ground state (10 atoms, 100 k-points, further k-points of its own for the field's response): 9 s on 16 vCPUs (AMD EPYC).", "pydefect, finite-size charge corrections, 52 runs: 2 to 4 s each on 4 vCPUs, summing to 2.0 min.", "Its runs, timed or not, include those on the perfect crystal, and any on an element, but not those behind its hull of competing phases."]}}